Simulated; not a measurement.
{"series": "Displacing an atom X, bonded to 3 A, in crystals AX2 of the 2H structure, with the kick's direction fixed (random direction 6, along [0.8 −1 0.2 −0.14], 60° from pointing at a bonded neighbour)", "what_changes": "the crystal", "about": "These values are gathered from the members' own records, and the series may have further members that aren't given here. A pair of members is compared in the methods that have both. The methods disagree on it if two put it in opposite orders, each by more than any stated margin, and it's otherwise too close to tell if one is within that margin. Signs are counted likewise. A percentage is null where the mean size is within the margin. Agreement between methods doesn't show that they're right.", "quantities": [{"quantity": "the threshold displacement energy for any lasting damage, in eV", "methods_and_checks": ["Molecular dynamics in r²SCAN, in VASP, from rest, in cells of about 140 to 200 atoms. The damage may be among any of the crystal's elements, and not only the struck one. In crystals of this sort these thresholds haven't been checked against measurements. In oxides, the same method's least thresholds for O came out 60% and 72% under two measured ones."], "members": [{"member": "S in MoS2", "note": "This is the bulk crystal, in which the next layer stops an atom that would leave a monolayer.", "r²SCAN": 12.5}, {"member": "S in WS2", "note": "This is the bulk crystal, in which the next layer stops an atom that would leave a monolayer.", "r²SCAN": 13.7}, {"member": "Se in WSe2", "note": "This is the bulk crystal, in which the next layer stops an atom that would leave a monolayer. At 15.7 eV the total energy drifted by -0.5 eV, or 3% of the kick.", "r²SCAN": 15.0}]}, {"quantity": "the threshold displacement energy for a vacancy and an interstitial, in eV", "methods_and_checks": ["Molecular dynamics in r²SCAN, in VASP, from rest, in cells of about 140 to 200 atoms. The damage may be among any of the crystal's elements, and not only the struck one. In crystals of this sort these thresholds haven't been checked against measurements. In oxides, the same method's least thresholds for O came out 60% and 72% under two measured ones."], "members": [{"member": "S in MoS2", "note": "This is the bulk crystal, in which the next layer stops an atom that would leave a monolayer.", "r²SCAN": 12.5}, {"member": "S in WS2", "note": "This is the bulk crystal, in which the next layer stops an atom that would leave a monolayer.", "r²SCAN": 13.7}, {"member": "Se in WSe2", "note": "This is the bulk crystal, in which the next layer stops an atom that would leave a monolayer. At 15.7 eV the total energy drifted by -0.5 eV, or 3% of the kick.", "r²SCAN": 15.0}]}, {"quantity": "the energy stored in the relaxed damage that the weakest damaging kick leaves, in eV", "methods_and_checks": ["Single points in VASP, without spin, on the damage that r²SCAN's molecular dynamics left, relaxed in r²SCAN. The members' damage may be of different kinds. These energies haven't been checked against measurements."], "members": [{"member": "S in MoS2", "note": "This is the bulk crystal, in which the next layer stops an atom that would leave a monolayer.", "r²SCAN": 6.0, "PBEsol": 5.55, "RPBE": 5.84, "HSE06": 6.06}, {"member": "S in WS2", "note": "This is the bulk crystal, in which the next layer stops an atom that would leave a monolayer.", "r²SCAN": 6.51, "PBEsol": 6.07, "RPBE": 6.37, "HSE06": 6.57}, {"member": "Se in WSe2", "note": "This is the bulk crystal, in which the next layer stops an atom that would leave a monolayer. At 15.7 eV the total energy drifted by -0.5 eV, or 3% of the kick.", "r²SCAN": 6.76, "PBEsol": 6.18, "RPBE": 6.58, "HSE06": 6.81}], "agreement": {"margin": 0.2, "all methods": {"on_each_member's_sign": {"agree": 3, "disagree": 0}, "on_each_pair's_order": {"agree": 2, "disagree": 0, "too_close_to_tell": 1}}, "PBEsol against r²SCAN": {"on_each_member's_sign": {"agree": 3, "disagree": 0}, "on_each_pair's_order": {"agree": 2, "disagree": 0, "too_close_to_tell": 1}, "mean_difference": -0.49, "mean_absolute_difference_as_percent_of_the_mean_size": 7.6, "mean_absolute_difference_in_changes_between_members_as_percent_of_their_mean_size": 18.4}, "RPBE against r²SCAN": {"on_each_member's_sign": {"agree": 3, "disagree": 0}, "on_each_pair's_order": {"agree": 3, "disagree": 0}, "mean_difference": -0.16, "mean_absolute_difference_as_percent_of_the_mean_size": 2.5, "mean_absolute_difference_in_changes_between_members_as_percent_of_their_mean_size": 5.3}, "HSE06 against r²SCAN": {"on_each_member's_sign": {"agree": 3, "disagree": 0}, "on_each_pair's_order": {"agree": 3, "disagree": 0}, "mean_difference": 0.0567, "mean_absolute_difference_as_percent_of_the_mean_size": 0.9, "mean_absolute_difference_in_changes_between_members_as_percent_of_their_mean_size": 1.3}}}]}